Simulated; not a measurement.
{"formula": "MgGeO3", "space_group": "C2/c", "property": "surface energy and band edges", "of": {"face": "(0 1 0)", "termination": "2 O, with Mg at 0.12 Å beneath it as cut"}, "method": {"name": "r²SCAN on a slab, with HSE06 for the band edges that are marked so", "program": "dft", "known_error": "In our tests on ten faces, ionisation energies were on average 0.4 eV off in HSE06 and 0.8 in r²SCAN, and up to 1.1 and 1.7 too low (MgO), and seven faces' affinities 0.3 and 0.4 eV off on average, and up to 0.9 and 1.2; the surface energy is untested."}, "notes": ["The cut parts a slightly buckled plane of atoms, and a face that ends in the whole plane can have very different values.", "The cut breaks 16.4 Mg–O (2.04 to 2.11 Å) bonds per nm², for the two new faces together.", "The slab is bare and stoichiometric. A learned potential (PET-OMat) chose its cut and starting positions, from which r²SCAN relaxed it, with its middle held. A reconstruction may have been missed.", "The remaining notes are on the crystal's structure and ground state.", "The gap in r²SCAN is typically 20 to 30% too narrow, by our tests."], "structure": {"cell": {"a": 9.603, "b": 8.932, "c": 5.162, "beta": 100.84}, "sites": [["Mg", "4e", 0, 0.0925, 0.25], ["Mg", "4e", 0, 0.7304, 0.25], ["Ge", "8f", 0.1997, 0.4052, 0.29], ["O", "8f", 0.116, 0.0904, 0.6309], ["O", "8f", 0.1172, 0.2566, 0.1182], ["O", "8f", 0.1389, 0.4302, 0.5982]], "relaxed_in": "r²SCAN", "starting_structure": "a measured one from the Crystallography Open Database", "slab": {"atoms": 100, "thickness_A": 22.3, "surface_cell": {"a": 5.16, "b": 9.6, "gamma": 79.2}}}, "values": {"surface_energy_J_per_m2": 1.04, "ionisation_energy_eV": 7.07, "electron_affinity_eV": 3.62, "ionisation_energy_hse06_eV": 7.91, "electron_affinity_hse06_eV": 3.32, "gap_at_face_eV": 3.45, "tensile_surface_stress_averaged_over_directions_N_per_m": 0.9, "outer_atoms_move_out_from_slab_middle_A": {"O": -0.01}}, "ground_state": {"method": "r²SCAN", "program": "dft", "energy_above_hull_meV_per_atom": 0, "magnetic_order": "none"}, "run_times": {"this_property": ["The learned potential PET-OMat, first guess at the structure, which DFT may not use (20 atoms): 10 s on 4 vCPUs (AMD EPYC).", "The learned potential PET-OMat, screening and relaxations of candidate slabs, 4 runs: from 2.7 min (at most 128 atoms, 1 face) to 8.8 min (at most 128 atoms, 13 faces) on 16 vCPUs, summing to 19 min.", "r²SCAN relaxation in a fixed cell, 6 runs (cell with vacuum): from 66 s (40 atoms, 12 k-points, 4 steps) to 2.0 min (100 atoms, 8 k-points, 3 steps) on 16 vCPUs, summing to 9.2 min.", "r²SCAN single point, 8 runs (cell with vacuum): from 10 s (60 atoms, 4 k-points) to 1.9 min (100 atoms, 12 k-points) on 16 vCPUs, summing to 5.4 min.", "r²SCAN single point, 4 runs: from 6 s (20 atoms, 80 k-points) to 15 s (40 atoms, 6 k-points, cell with vacuum) on 4 vCPUs (AMD EPYC), summing to 37 s.", "r²SCAN single point with band energies, 3 runs (cell with vacuum): from 96 s (60 atoms, 16 k-points, bands at 29 k-points) to 2.1 min (80 atoms, 16 k-points, bands at 20 k-points) on 16 vCPUs, summing to 5.6 min.", "r²SCAN single point with band energies, 2 runs (20 atoms, bands at 1 k-point): 6 s (30 k-points) and 7 s (32 k-points) on 4 vCPUs (AMD EPYC).", "HSE06 single point with band energies (20 atoms, 30 k-points, bands at 1 k-point): 75 s on 16 vCPUs (AMD EPYC).", "HSE06 single point, 3 runs (cell with vacuum): from 4.0 min (40 atoms, 6 k-points) to 11 min (60 atoms, 4 k-points) on 16 vCPUs, summing to 20 min.", "Together these used 16 vCPU-hours.", "These runs were for 3 cuts of its faces together."]}}